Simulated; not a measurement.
{"formula": "CrP3O9", "space_group": "P2_1/c", "property": "orbital make-up of the electronic states", "method": {"name": "r²SCAN+U (U = 1 eV on Cr), with Löwdin's projections of the states", "program": "our DFT code", "known_error": "In our tests on eleven compounds of Cr to Ni, VASP's U, which acts on other orbitals than our DFT code's, gave the d states 1 to 9 points more of the valence edge, in one made the lowest empty state another band's, and moved the d states' centre up by up to 0.4 eV and the anion's p down by up to 0.6 in the five where those were compared, while another choice of orbitals often changes a share by 10 to 60% of itself."}, "notes": ["Our DFT code projects the states on free atoms' orbitals, made orthogonal by Löwdin's method, and our own script averages over energy, so counts and shares are approximate.", "A shell's centre is the mean energy of the middle 80% of its filled states, over all its element's atoms, and its marks are the means around their 10% and 90% points. Its count includes its share of the bonds, so a formally empty shell has one too.", "Energies are from the valence-band top, and states are counted down to −12 eV. A shell may have gaps between its marks, so its centre is a mean and needn't be a level. Weight in a distant band can pull a mark far out, and the centre too.", "The U lowers the filled states of the shell that it acts on and raises the empty ones, so these figures depend on its size.", "The shares of the highest filled and the lowest empty state are means over any states that are degenerate with them. Those within 0.3 eV can differ, since a flatter band nearby can outweigh that state.", "The rest of the states lies in shells that aren't named, such as most elements' outer s, or in no orbital, as between the atoms. Most metals' empty p shells aren't projected on, so their neighbours' counts and shares take in part of that weight.", "The remaining notes are on the crystal's structure and ground state.", "In our tests on oxides, the gap in r²SCAN with a U missed measured ones by 0.5 eV on average, and was about as often too wide as too narrow.", "r²SCAN+U can choose the wrong magnetic order, or give one to a crystal that really has none."], "caution": "Some of these results are doubtful; see the notes after them.", "values": {"filled_shells": {"Cr 3d": {"electrons_per_atom": 4.0, "centre_eV": -2.07, "lower_mark_eV": -6.0, "upper_mark_eV": -0.1}, "P 3p": {"electrons_per_atom": 1.1, "centre_eV": -6.42, "lower_mark_eV": -10.4, "upper_mark_eV": -2.5}, "O 2p": {"electrons_per_atom": 4.9, "centre_eV": -3.8, "lower_mark_eV": -7.7, "upper_mark_eV": -1.5}}, "shares_within_0.3_eV_of_the_valence_band_top_percent": {"Cr 3d": 58, "O 2p": 37, "P 3p": 2, "the rest": 4}, "shares_within_0.3_eV_of_the_conduction_band_bottom_percent": {"Cr 3d": 69, "O 2p": 15, "P 3p": 3, "the rest": 14}, "shares_of_the_highest_filled_state_percent": {"Cr 3d": 53, "O 2p": 42, "P 3p": 1, "the rest": 3}, "shares_of_the_lowest_empty_state_percent": {"Cr 3d": 70, "O 2p": 11, "P 3p": 3, "the rest": 16}}, "structure": {"cell": {"a": 6.249, "b": 15.288, "c": 8.342, "beta": 105.94}, "sites": [["Cr", "4e", 0.1181, 0.1371, 0.376], ["P", "4e", 0.1498, 0.0444, 0.7208], ["P", "4e", 0.2067, 0.1609, 0.0161], ["P", "4e", 0.4126, 0.6127, 0.208], ["O", "4e", 0.0531, 0.0111, 0.3397], ["O", "4e", 0.0666, 0.1533, 0.1339], ["O", "4e", 0.1621, 0.0744, 0.9051], ["O", "4e", 0.1729, 0.1221, 0.6193], ["O", "4e", 0.183, 0.2377, 0.9047], ["O", "4e", 0.1976, 0.6595, 0.1442], ["O", "4e", 0.3698, 0.5138, 0.2536], ["O", "4e", 0.4339, 0.1124, 0.4002], ["O", "4e", 0.4648, 0.1518, 0.113]], "relaxed_in": "r²SCAN+U (U = 1 eV on Cr)", "starting_structure": "a measured one from the Crystallography Open Database"}, "ground_state": {"method": "r²SCAN+U", "program": "our DFT code", "energy_above_hull_meV_per_atom": 0, "magnetic_order": "antiferromagnetic", "kind_of_order_is_decided_in_this_method": false}, "notes_on_the_results": {"notes": ["What a shell has below the lowest energy that is counted, as in the 2s bands of N, O and F, is left out, so its count can be short. That limit may run through a band here, so the marks and centres of P 3p may depend on it.", "The remaining notes are on the crystal's structure and ground state.", "The magnetic order is undecided, since the lowest states are too close to rank with confidence.", "The gap depends on the order: in r²SCAN+U and on the same k-points, another state, with a net moment of 3.0 μB per formula unit, has a gap that is 0.07 eV narrower."]}, "run_times": {"this_property": ["Our DFT code, r²SCAN+U single point with density of states (52 atoms, 36 k-points, 252-point k-mesh for the density of states, spin-polarised): 7.1 min on 16 vCPUs (AMD EPYC)."]}}